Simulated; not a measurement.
{"formula": "Nb2W", "space_group": "Fmmm", "property": "orbital make-up of the electronic states", "method": {"name": "r²SCAN, with Löwdin's projections of the states", "program": "our DFT code", "known_error": "In our tests on 61 crystals, our DFT code and VASP agreed within 0.05 eV on a centre and 1 point on a share nine times in ten, but another choice of orbitals often changes a share by 10 to 60% of itself, and typically moves a centre by 0.1 eV, or by 0.3 for an early metal's d and 0.7 for a metal's p."}, "notes": ["Our DFT code projects the states on free atoms' orbitals, made orthogonal by Löwdin's method, and our own script averages over energy, so counts and shares are approximate.", "A shell's centre is the mean energy of the middle 80% of its filled states, over all its element's atoms, and its marks are the means around their 10% and 90% points. Its count includes its share of the bonds, so a formally empty shell has one too.", "Energies are from the Fermi level, and states are counted down to −17 eV. A shell may have gaps between its marks, so its centre is a mean and needn't be a level. Weight in a distant band can pull a mark far out, and the centre too.", "Densities of states are of both spins, and are converged to about 5%, except beside narrow peaks and in dips. Those at the Fermi level are averaged over about 0.1 eV, so beside a steep edge they take in its tail.", "The rest of the states lies in shells that aren't named, such as most elements' outer s, or in no orbital, as between the atoms. Most metals' empty p shells aren't projected on, so their neighbours' counts and shares take in part of that weight.", "These states are calculated without spin–orbit coupling, which would split W 5d."], "caution": "The crystal's structure or ground state is in some doubt; see the notes after the results.", "values": {"filled_shells": {"Nb 4d": {"electrons_per_atom": 4.3, "centre_eV": -1.78, "lower_mark_eV": -3.7, "upper_mark_eV": -0.4}, "W 5d": {"electrons_per_atom": 4.9, "centre_eV": -2.21, "lower_mark_eV": -4.0, "upper_mark_eV": -0.5}}, "states_at_the_fermi_level_per_eV_per_atom": 0.95, "mean_states_per_eV_per_atom_in_ranges_from_the_fermi_level": {"−1.5 to 0 eV": 1.32, "−0.3 to 0 eV": 1.19, "0 to 0.3 eV": 0.71, "0 to 1.5 eV": 0.49}, "shares_at_the_fermi_level_percent": {"Nb 4d": 63, "W 5d": 22, "the rest": 14}, "states_at_the_fermi_level_per_eV_per_atom_of_its_element": {"Nb 4d": 0.9, "W 5d": 0.63}}, "structure": {"cell": {"a": 3.232, "b": 4.617, "c": 13.813}, "sites": [["Nb", "8i", 0, 0, 0.3372], ["W", "4a", 0, 0, 0]], "relaxed_in": "r²SCAN", "starting_structure": "a calculated one, made by putting other elements into a structure from the Materials Project or the Crystallography Open Database and relaxing it with the learned potential PET-OMat"}, "ground_state": {"method": "r²SCAN", "program": "our DFT code", "energy_above_hull_meV_per_atom": 21, "magnetic_order": "none"}, "notes_on_the_results": {"notes": ["Within 1.5 eV of the Fermi level the density of states, per eV and atom and averaged over about 0.1 eV, is highest (1.59) at −0.60 eV. It stays above half of that from −2.38 to +0.08 eV, which reaches beyond those 1.5 eV. Within 1.5 eV of the Fermi level it is lowest (0.40) at +1.05 eV.", "The remaining notes are on the crystal's structure and ground state.", "Another structure of this formula, one from Alexandria in space group I4/mmm, lies 7 meV per atom below the crystal."]}, "run_times": {"this_property": ["Our DFT code, r²SCAN single point with density of states (3 atoms, 14×14×14 k-mesh, 25×25×25 k-mesh for the density of states): 26 s on 16 vCPUs (Intel Xeon)."]}}